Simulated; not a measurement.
{"formula": "SrSn3Br8", "space_group": "R-3m", "property": "Bader charges", "method": {"name": "r²SCAN+rVV10, with Bader's analysis of the density", "program": "our DFT code", "known_error": "In our tests on over 100 crystals, our DFT code's and VASP's mean charges of an element differed by 0.01 e in the median, and by about 0.3 e at most, in perchlorates, where our DFT code's match a calculation with all the electrons."}, "notes": ["Sites are numbered by element in the order of the structure's list, and are given only where an element's atoms differ by 0.05 e or more.", "A Bader charge is not an oxidation state: in a salt it's usually smaller, and in an alloy it also counts how the atoms share the space.", "Our own script averages the atoms' charges, and gives any maximum of the density on a bond between two like atoms of a non-metal or metalloid to those atoms.", "The values leave out spin–orbit coupling.", "The remaining notes are on the crystal's structure and ground state.", "The gap of a halide in r²SCAN+rVV10 is typically 25 to 35% too narrow, by our tests."], "values": {"mean_charges_e": {"Sr": 1.58, "Sn": 1.19, "Br": -0.64}, "charges_of_unlike_sites_e": {"Br1": -0.61, "Br2": -0.66}, "mean_basin_volumes_Å3": {"Sr": 19.4, "Sn": 23.8, "Br": 39.6}}, "structure": {"cell": {"a": 8.805, "c": 18.485}, "sites": [["Sr", "3a", 0, 0, 0], ["Sn", "9e", 0.5, 0, 0], ["Br", "6c", 0, 0, 0.2455], ["Br", "18h", 0.1642, 0.8358, 0.58]], "relaxed_in": "r²SCAN+rVV10", "starting_structure": "a calculated one from the Alexandria database"}, "ground_state": {"method": "r²SCAN+rVV10", "program": "our DFT code", "energy_above_hull_meV_per_atom": 52, "magnetic_order": "none"}, "run_times": {"this_property": ["Our DFT code, r²SCAN+rVV10 single point with Bader charges (12 atoms, 98 k-points): 24 s on 4 vCPUs (AMD EPYC)."]}}